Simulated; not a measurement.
{"formula": "KMnCmWO6", "space_group": "P2_1", "property": "orbital make-up of the electronic states", "method": {"name": "r²SCAN+U (U = 1.7 eV on Mn and 3 eV on W), with Löwdin's projections of the states", "program": "our DFT code", "known_error": "In our tests on eleven compounds of Cr to Ni, VASP's U, which acts on other orbitals than our DFT code's, gave the d states 1 to 9 points more of the valence edge, in one made the lowest empty state another band's, and moved the d states' centre up by up to 0.4 eV and the anion's p down by up to 0.6 in the five where those were compared, while another choice of orbitals often changes a share by 10 to 60% of itself."}, "notes": ["Our DFT code projects the states on free atoms' orbitals, made orthogonal by Löwdin's method, and our own script averages over energy, so counts and shares are approximate.", "A shell's centre is the mean energy of the middle 80% of its filled states, over all its element's atoms, and its marks are the means around their 10% and 90% points. Its count includes its share of the bonds, so a formally empty shell has one too.", "What a shell has below the lowest energy that is counted, as in the 2s bands of N, O and F, is left out, so its count can be short.", "Energies are from the valence-band top, and states are counted down to −12 eV, or −17 for K 3p. A shell may have gaps between its marks, so its centre is a mean and needn't be a level. Weight in a distant band can pull a mark far out, and the centre too.", "The U lowers the filled states of the shell that it acts on and raises the empty ones, so these figures depend on its size.", "In reality the 5f states of Cm are much changed by spin–orbit coupling and by correlation, which are left out, so their figures are only a rough guide.", "The shares of the highest filled and the lowest empty state are means over any states that are degenerate with them. Those within 0.3 eV can differ, since a flatter band nearby can outweigh that state.", "The rest of the states lies in shells that aren't named, such as most elements' outer s, or in no orbital, as between the atoms. Most metals' empty p shells aren't projected on, so their neighbours' counts and shares take in part of that weight.", "The d shell of Cm is wide enough to take in part of the neighbours' states, so its weight in the filled states can be too high.", "These states are calculated without spin–orbit coupling, which would split W 5d.", "The remaining notes are on the crystal's structure and ground state.", "Nearly all the compounds of Cm from which the hull is built are copies of like elements' compounds, so a missing competing phase is likelier than usual.", "In our tests on oxides, the gap in r²SCAN with a U missed measured ones by 0.5 eV on average, and was about as often too wide as too narrow.", "r²SCAN+U can choose the wrong magnetic order, or give one to a crystal that really has none."], "values": {"filled_shells": {"K 3p": {"electrons_per_atom": 5.9, "centre_eV": -12.62, "lower_mark_eV": -12.7, "upper_mark_eV": -12.5}, "Mn 3d": {"electrons_per_atom": 5.1, "centre_eV": -2.34, "lower_mark_eV": -4.9, "upper_mark_eV": -0.3}, "Cm 6d": {"electrons_per_atom": 1.1, "centre_eV": -3.89, "lower_mark_eV": -6.0, "upper_mark_eV": -1.7}, "Cm 5f": {"electrons_per_atom": 7.1, "centre_eV": -1.52, "lower_mark_eV": -2.8, "upper_mark_eV": -0.9}, "W 5d": {"electrons_per_atom": 3.0, "centre_eV": -5.35, "lower_mark_eV": -6.2, "upper_mark_eV": -3.4}, "O 2p": {"electrons_per_atom": 5.0, "centre_eV": -3.45, "lower_mark_eV": -5.8, "upper_mark_eV": -1.4}}, "shares_within_0.3_eV_of_the_valence_band_top_percent": {"Mn 3d": 49, "O 2p": 43, "W 5d": 3, "Cm 5f": 1, "the rest": 5}, "shares_within_0.3_eV_of_the_conduction_band_bottom_percent": {"W 5d": 59, "O 2p": 20, "Mn 3d": 6, "Cm 6d": 4, "Cm 5f": 3, "the rest": 7}, "shares_of_the_highest_filled_state_percent": {"Mn 3d": 47, "O 2p": 44, "W 5d": 5, "the rest": 4}, "shares_of_the_lowest_empty_state_percent": {"W 5d": 63, "O 2p": 14, "Mn 3d": 10, "Cm 6d": 6, "the rest": 6}}, "structure": {"cell": {"a": 5.575, "b": 5.656, "c": 8.168, "beta": 90.56}, "sites": [["K", "2a", 0.2457, 0, 0.002], ["Mn", "2a", 0.2537, 0.5261, 0.7548], ["Cm", "2a", 0.2547, 0.0688, 0.5007], ["W", "2a", 0.2378, 0.5171, 0.248], ["O", "2a", 0.0356, 0.2057, 0.7559], ["O", "2a", 0.0621, 0.231, 0.2413], ["O", "2a", 0.1641, 0.4887, 0.4954], ["O", "2a", 0.2903, 0.523, 0.0267], ["O", "2a", 0.4463, 0.7807, 0.3097], ["O", "2a", 0.4828, 0.8146, 0.689]], "relaxed_in": "r²SCAN+U (U = 1.7 eV on Mn and 3 eV on W)", "starting_structure": "a guess, made by putting other elements into another crystal's structure, with its cell estimated from like compounds, by learned potentials and a fit to DFT's volumes"}, "ground_state": {"method": "r²SCAN+U", "program": "our DFT code", "energy_above_hull_meV_per_atom": 0, "magnetic_order": "antiferromagnetic"}, "notes_on_the_results": {"notes": ["The highest energy at which K 3p holds most of the states is −12.49 eV, and the next band begins 5.75 eV above that."]}, "run_times": {"this_property": ["Our DFT code, r²SCAN+U single point with density of states (40 atoms, 75 k-points, 400-point k-mesh for the density of states, spin-polarised): 13 min on 16 vCPUs (Intel Xeon)."]}}